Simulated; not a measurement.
{"formula": "LiY2AgTe4", "space_group": "P2/m", "property": "spin–orbit splittings at the band edges", "method": {"name": "r²SCAN with spin–orbit coupling", "program": "dft", "known_error": "In our tests on 11 semiconductors with no atom heavier than tellurium, r²SCAN's split-off energies were typically 5% under the measured ones (in Carrier and Wei, arXiv:cond-mat/0403409), while its gaps are usually too narrow, and its spin splittings have had only one test against measurement (Sakano et al., arXiv:1205.3005)."}, "notes": ["The bands, and so the gap, were made self-consistent with spin–orbit coupling, with no atom moved.", "The crystal has an inversion, which with time reversal keeps every level twofold, so no band's spins are split.", "Coordinates of k are in the reciprocal axes of the conventional cell.", "The remaining notes are on the crystal's structure and ground state.", "r²SCAN+rVV10 puts Cu's and Ag's filled d levels too high, so such a compound's gap is typically 0.6 to 1.1 eV too narrow, and can close.", "With spin–orbit coupling a gap in r²SCAN+rVV10 is usually too narrow, so it needn't be nearer the real one than the gap without."], "structure": {"cell": {"a": 7.449, "b": 4.347, "c": 7.527, "beta": 109.89}, "sites": [["Li", "1a", 0, 0, 0], ["Ag", "1f", 0, 0.5, 0.5], ["Y", "1e", 0.5, 0.5, 0], ["Y", "1g", 0.5, 0, 0.5], ["Te", "2m", 0.245, 0, 0.7485], ["Te", "2n", 0.2458, 0.5, 0.2468]], "relaxed_in": "r²SCAN+rVV10", "starting_structure": "a calculated one from the Alexandria database"}, "values": {"r²SCAN_gap_without_the_coupling_eV": 1.18, "r²SCAN_gap_with_the_coupling_eV": 0.95, "valence_top_at": "zone-boundary point k = (0.5, 0, 0)", "conduction_bottom_at": "zone-boundary point k = (0.5, 0.5, −0.5)", "valence_spin_splitting_meV": 0, "valence_spin_splitting_coefficient_α_eV_Å": 0, "conduction_spin_splitting_meV": 0, "conduction_spin_splitting_coefficient_α_eV_Å": 0}, "ground_state": {"method": "r²SCAN+rVV10", "program": "dft", "energy_above_hull_meV_per_atom": 33, "magnetic_order": "none"}, "notes_on_the_results": {"notes": ["Without the coupling, neither edge is a threefold level that lies clear of the other bands, so no split-off energy is given."]}, "run_times": {"this_property": ["r²SCAN single point, 2 runs (8 atoms): 8 s (48 k-points) and 12 s (168 k-points) on 4 vCPUs (Intel Xeon).", "r²SCAN single point with band energies, 5 runs (8 atoms, 48 k-points): from 12 s (bands at 10 k-points) to 25 s (bands at 57 k-points) on 4 vCPUs (Intel Xeon), summing to 87 s.", "r²SCAN+SOC single point with band energies (8 atoms, 48 k-points, with a search for the band edges over many further k-points): 9 s on 16 vCPUs (Intel Xeon).", "Together these used 9.5 vCPU-minutes."]}}